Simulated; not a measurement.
{"formula": "La12MgNi5", "space_group": "Immm", "property": "Bader charges", "method": {"name": "r²SCAN, with Bader's analysis of the density", "program": "our DFT code", "known_error": "In our tests on over 100 crystals, our DFT code's and VASP's mean charges of an element differed by 0.01 e in the median, and by about 0.3 e at most, in perchlorates, where our DFT code's match a calculation with all the electrons."}, "notes": ["Sites are numbered by element in the order of the structure's list, and are given only where an element's atoms differ by 0.05 e or more.", "A Bader charge is not an oxidation state: in a salt it's usually smaller, and in an alloy it also counts how the atoms share the space.", "Our own script averages the atoms' charges, and gives any maximum of the density on a bond between two like atoms of a non-metal or metalloid to those atoms.", "Electrons between the atoms, as in an electride, count as an atom's unless the density has a maximum there."], "structure": {"cell": {"a": 9.848, "b": 10.206, "c": 10.489}, "sites": [["La", "8l", 0, 0.1885, 0.3048], ["La", "8m", 0.3118, 0, 0.1739], ["La", "8n", 0.1938, 0.3263, 0], ["Mg", "2a", 0, 0, 0], ["Ni", "2c", 0.5, 0.5, 0], ["Ni", "4h", 0, 0.3679, 0.5], ["Ni", "4j", 0.5, 0, 0.3715]], "relaxed_in": "r²SCAN", "starting_structure": "a calculated one from the Alexandria database"}, "values": {"mean_charges_e": {"La": 0.71, "Mg": -1.01, "Ni": -1.49}, "charges_of_unlike_sites_e": {"La1": 0.54, "La2": 0.74, "La3": 0.83, "Ni1": -1.71, "Ni2": -1.38, "Ni3": -1.49}, "mean_basin_volumes_Å3": {"La": 30.7, "Mg": 37.4, "Ni": 24.2}}, "ground_state": {"method": "r²SCAN", "program": "our DFT code", "energy_above_hull_meV_per_atom": 5, "magnetic_order": "none"}, "run_times": {"this_property": ["Our DFT code, r²SCAN single point with Bader charges (18 atoms, 192 k-points): 61 s on 16 vCPUs (Intel Xeon)."]}}